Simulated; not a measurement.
{"formula": "TlSe", "space_group": "I4/mcm", "property": "the gap and the moments in a hybrid functional", "method": {"name": "a hybrid functional, starting from the crystal as relaxed in r²SCAN+rVV10", "program": "dft", "settings": {"hybrid": "r2SCAN0"}, "run_in": "r²SCAN0", "as_run": ["The DFT code calculated the crystal as relaxed in r²SCAN+rVV10, with no atom moved, in r²SCAN0, which has 25% exact exchange at every range, with the rest of exchange and correlation from r²SCAN."], "in_general": "Bands and any moments are made self-consistent in the hybrid from the ground state's magnetic order, with atoms held and without spin–orbit coupling. The less a crystal screens, the more exact exchange it needs. In our tests against 125 nonmagnetic solids' measured gaps, HSE06 was mostly nearer where PBE0 gave under 5 eV, which averaged 0.5 too wide. PBE0 was nearer above. Beyond 6.5 eV both fell short. The DFT code gives the levels and the moments, and our own scripts find the band edges among them.", "caveats": ["Spin–orbit coupling, which is left out, may narrow this gap. In our tests on 202 insulators with thallium, pooled over methods from PBE and r²SCAN to hybrids and G₀W₀, it took 0.15 eV off the gap in the median, and up to 1.0."]}, "notes": ["The DFT code calculated the crystal as relaxed in r²SCAN+rVV10, with no atom moved, in r²SCAN0, which has 25% exact exchange at every range, with the rest of exchange and correlation from r²SCAN."], "structure": {"cell": {"a": 8.023, "c": 7.027}, "sites": [["Tl", "4a", 0, 0, 0.25], ["Tl", "4b", 0, 0.5, 0.25], ["Se", "8h", 0.1802, 0.6802, 0]], "relaxed_in": "r²SCAN+rVV10", "starting_structure": "a measured one from the Crystallography Open Database"}, "values": {"band_gap_by_r²SCAN0_in_eV": 1.23}, "notes_on_the_results": {"notes": ["Band gap (r²SCAN0): 1.23 eV, indirect, from the zone-boundary point k = (1, 0, 0) to a point near k = (0.5, 0.5, 0.26). The least direct gap is 1.91 eV, at a point near k = (0, 0, 0.86). Spin–orbit coupling, which is left out, may narrow this gap. In our tests on 202 insulators with thallium, pooled over methods from PBE and r²SCAN to hybrids and G₀W₀, it took 0.15 eV off the gap in the median, and up to 1.0. r²SCAN+rVV10's own gap is 0.14 eV, and its least direct gap is 0.81 eV. Here k is in the reciprocal axes of the conventional cell."]}, "run_times": {"this_calculation": ["r²SCAN0 single point (8 atoms, 4×4×4 k-mesh): 35 s on 16 vCPUs (AMD EPYC).", "r²SCAN0 single point with band energies, 2 runs (8 atoms, 4×4×4 k-mesh): 69 s (bands at 3 k-points) and 2.1 min (bands at 9 k-points) on 16 vCPUs.", "Together these used 61 vCPU-minutes."]}}